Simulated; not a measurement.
{"series": "dissociative adsorption, as the reaction changes (crystal: GaP; face: (110); cover of the other sites: none; at two bonded surface atoms (bare Ga and bare P))", "what_changes": "the reaction", "about": "These values are gathered from the members' own records, and the series may have further members that aren't given here. A pair of members is compared in the methods that have both. The methods disagree on it if two put it in opposite orders, each by more than any stated margin, and it's otherwise too close to tell if one is within that margin. Signs are counted likewise. A percentage is null where the mean size is within the margin. Agreement between methods doesn't show that they're right.", "quantities": [{"quantity": "the barrier from the lowest earlier minimum on the surface to the saddle, in eV", "methods_and_checks": ["Plane-wave PAW DFT on slabs in VASP 6.6.1, with no zero-point terms. A learned potential proposed the structures, r²SCAN+rVV10 converged them, and any other method is a single point on those. This sort of step missed our check against measurements. Against 3 measured activation energies of hydrides' and HCl's sticking on Si(001) and Ge(001), with zero-point terms added and the lowest of our mechanisms for each, r²SCAN+rVV10 was off by 0.33 eV on average (98% of their mean size), and too low in each. On the same structures the error was 0.26 eV (77%) in HSE06-D3(BJ), 0.21 eV (62%) in rev-vdW-DF2, 0.19 eV (57%) in RPBE. An apparent activation energy of sticking is only a rough measure of the saddle's energy from the gas. These checks, and any counts of repeated searches, are from calculations in our DFT code, another code. On our DFT code's structures for 81 cases, VASP's barriers and energies differed from that code's by a mean 0.016 eV in r²SCAN+rVV10 (1.4% of their mean size), by 0.009 eV or less in HSE06-D3(BJ) and RPBE (under 1%), and by 0.031 eV in rev-vdW-DF2 (3%). In the 38 quickest of 64 cases that were repeated whole, r²SCAN+rVV10's values differed by a median 0.013 eV (1%). But three of those searches ended with another path or site, and had values up to fourfold, or 1.5 eV, apart. RPBE has no dispersion term, so can put a state that dispersion binds, as it does a large adsorbed molecule, far too high. The methods' agreement is therefore also counted without it."], "members": [{"member": "Al(CH₃)₃(g) → Al(CH₃)₂* + CH₃*", "note": "In its lowest product a fragment is also bonded to a further atom of the surface, and other members may have missed such a form.", "r²SCAN+rVV10": 0.08, "HSE06-D3(BJ)": 0.06, "rev-vdW-DF2": 0.07, "RPBE": -0.08}, {"member": "As(CH₃)₃(g) → As(CH₃)₂* + CH₃*", "note": "Its own record lists a doubt.", "r²SCAN+rVV10": 2.54, "HSE06-D3(BJ)": 2.68, "rev-vdW-DF2": 2.32, "RPBE": 2.33}, {"member": "AsH₂C(CH₃)₃(g) → AsHC(CH₃)₃* + H*", "r²SCAN+rVV10": 1.08, "HSE06-D3(BJ)": 1.17, "rev-vdW-DF2": 1.02, "RPBE": 1.0}, {"member": "AsH₂C(CH₃)₃(g) → AsH₂* + C(CH₃)₃*", "note": "No path was found."}, {"member": "AsH₃(g) → AsH₂* + H*", "r²SCAN+rVV10": 1.08, "HSE06-D3(BJ)": 1.15, "rev-vdW-DF2": 1.04, "RPBE": 1.05}, {"member": "Bi(CH₃)₃(g) → Bi(CH₃)₂* + CH₃*", "r²SCAN+rVV10": 1.11, "HSE06-D3(BJ)": 1.19, "rev-vdW-DF2": 1.07, "RPBE": 1.1}, {"member": "CBr₄(g) → CBr₃* + Br*", "note": "Its value was withheld."}, {"member": "Ga(CH₃)₃(g) → Ga(CH₃)₂* + CH₃*", "note": "A path with no barrier was found."}, {"member": "Ga(C₂H₅)₃(g) → Ga(C₂H₅)₂* + C₂H₅*", "note": "A path with no barrier was found."}, {"member": "GaCl₃(g) → GaCl₂* + Cl*", "r²SCAN+rVV10": 0.83, "HSE06-D3(BJ)": 0.78, "rev-vdW-DF2": 0.75, "RPBE": 0.61}, {"member": "GeH₄(g) → GeH₃* + H*", "note": "Its reaction energy is for the product in which GeH₃ goes to the P atom and H to the Ga atom, and its other values are for a path on which GeH₃ goes to the Ga atom and H to the P atom.", "r²SCAN+rVV10": 1.21, "HSE06-D3(BJ)": 1.25, "rev-vdW-DF2": 1.17, "RPBE": 1.24}, {"member": "H₂O(g) → OH* + H*", "r²SCAN+rVV10": 1.52, "HSE06-D3(BJ)": 1.6, "rev-vdW-DF2": 1.46, "RPBE": 1.47}, {"member": "H₂S(g) → SH* + H*", "r²SCAN+rVV10": 0.87, "HSE06-D3(BJ)": 0.94, "rev-vdW-DF2": 0.85, "RPBE": 0.81}, {"member": "H₂Se(g) → SeH* + H*", "r²SCAN+rVV10": 0.69, "HSE06-D3(BJ)": 0.74, "rev-vdW-DF2": 0.66, "RPBE": 0.61}, {"member": "In(CH₃)₃(g) → In(CH₃)₂* + CH₃*", "note": "A path with no barrier was found."}, {"member": "NH₂N(CH₃)₂(g) → NH₂* + N(CH₃)₂*", "note": "Its value was withheld."}, {"member": "NH₃(g) → NH₂* + H*", "r²SCAN+rVV10": 1.98, "HSE06-D3(BJ)": 2.05, "rev-vdW-DF2": 1.89, "RPBE": 1.91}, {"member": "PH₂C(CH₃)₃(g) → PHC(CH₃)₃* + H*", "note": "Its reaction energy is for the product in which PHC(CH₃)₃ goes to the P atom and H to the Ga atom, and its other values are for a path on which PHC(CH₃)₃ goes to the Ga atom and H to the P atom.", "r²SCAN+rVV10": 1.33, "HSE06-D3(BJ)": 1.4, "rev-vdW-DF2": 1.25, "RPBE": 1.22}, {"member": "PH₃(g) → PH₂* + H*", "r²SCAN+rVV10": 1.26, "HSE06-D3(BJ)": 1.31, "rev-vdW-DF2": 1.21, "RPBE": 1.21}, {"member": "Sb(CH₃)₃(g) → Sb(CH₃)₂* + CH₃*", "note": "Its own record lists a doubt. In its lowest product a fragment is also bonded to a further atom of the surface, and other members may have missed such a form.", "r²SCAN+rVV10": 1.78, "HSE06-D3(BJ)": 1.87, "rev-vdW-DF2": 1.64, "RPBE": 1.68}, {"member": "SbH₃(g) → SbH₂* + H*", "r²SCAN+rVV10": 1.03, "HSE06-D3(BJ)": 1.08, "rev-vdW-DF2": 0.98, "RPBE": 0.98}, {"member": "SiH₄(g) → SiH₃* + H*", "r²SCAN+rVV10": 1.08, "HSE06-D3(BJ)": 1.07, "rev-vdW-DF2": 1.13, "RPBE": 1.26}, {"member": "Si₂H₆(g) → SiH₃* + SiH₃*", "note": "No path was found."}, {"member": "Te(C₂H₅)₂(g) → TeC₂H₅* + C₂H₅*", "r²SCAN+rVV10": 1.9, "HSE06-D3(BJ)": 2.03, "rev-vdW-DF2": 1.74, "RPBE": 1.74}, {"member": "Zn(CH₃)₂(g) → ZnCH₃* + CH₃*", "note": "No saddle was found, and the barrier is unknown."}, {"member": "Zn(C₂H₅)₂(g) → ZnC₂H₅* + C₂H₅*", "note": "A path with no barrier was found."}], "agreement": {"margin": 0.03, "all methods but RPBE": {"on_each_member's_sign": {"agree": 17, "disagree": 0}, "on_each_pair's_order": {"agree": 128, "disagree": 3, "too_close_to_tell": 5}}, "all methods": {"on_each_member's_sign": {"agree": 16, "disagree": 1}, "on_each_pair's_order": {"agree": 120, "disagree": 5, "too_close_to_tell": 11}}, "HSE06-D3(BJ) against r²SCAN+rVV10": {"on_each_member's_sign": {"agree": 17, "disagree": 0}, "on_each_pair's_order": {"agree": 128, "disagree": 0, "too_close_to_tell": 8}, "mean_difference": 0.0588, "mean_absolute_difference_as_percent_of_the_mean_size": 5.4, "mean_absolute_difference_in_changes_between_members_as_percent_of_their_mean_size": 8.6}, "rev-vdW-DF2 against r²SCAN+rVV10": {"on_each_member's_sign": {"agree": 17, "disagree": 0}, "on_each_pair's_order": {"agree": 130, "disagree": 0, "too_close_to_tell": 6}, "mean_difference": -0.0659, "mean_absolute_difference_as_percent_of_the_mean_size": 5.7, "mean_absolute_difference_in_changes_between_members_as_percent_of_their_mean_size": 10.6}, "RPBE against r²SCAN+rVV10": {"on_each_member's_sign": {"agree": 16, "disagree": 1}, "on_each_pair's_order": {"agree": 122, "disagree": 2, "too_close_to_tell": 12}, "mean_difference": -0.0724, "mean_absolute_difference_as_percent_of_the_mean_size": 7.7, "mean_absolute_difference_in_changes_between_members_as_percent_of_their_mean_size": 16.1}}}, {"quantity": "the largest rise on the whole way from the reactants to the products, any desorption included, in eV", "methods_and_checks": ["Plane-wave PAW DFT on slabs in VASP 6.6.1, with no zero-point terms. A learned potential proposed the structures, r²SCAN+rVV10 converged them, and any other method is a single point on those. This sort of step missed our check against measurements. Against 3 measured activation energies of hydrides' and HCl's sticking on Si(001) and Ge(001), with zero-point terms added and the lowest of our mechanisms for each, r²SCAN+rVV10 was off by 0.33 eV on average (98% of their mean size), and too low in each. On the same structures the error was 0.26 eV (77%) in HSE06-D3(BJ), 0.21 eV (62%) in rev-vdW-DF2, 0.19 eV (57%) in RPBE. An apparent activation energy of sticking is only a rough measure of the saddle's energy from the gas. These checks, and any counts of repeated searches, are from calculations in our DFT code, another code. On our DFT code's structures for 81 cases, VASP's barriers and energies differed from that code's by a mean 0.016 eV in r²SCAN+rVV10 (1.4% of their mean size), by 0.009 eV or less in HSE06-D3(BJ) and RPBE (under 1%), and by 0.031 eV in rev-vdW-DF2 (3%). In the 38 quickest of 64 cases that were repeated whole, r²SCAN+rVV10's values differed by a median 0.013 eV (1%). But three of those searches ended with another path or site, and had values up to fourfold, or 1.5 eV, apart. RPBE has no dispersion term, so can put a state that dispersion binds, as it does a large adsorbed molecule, far too high. The methods' agreement is therefore also counted without it."], "members": [{"member": "Al(CH₃)₃(g) → Al(CH₃)₂* + CH₃*", "note": "In its lowest product a fragment is also bonded to a further atom of the surface, and other members may have missed such a form.", "r²SCAN+rVV10": 0.08, "HSE06-D3(BJ)": 0.06, "rev-vdW-DF2": 0.08, "RPBE": 0.0}, {"member": "As(CH₃)₃(g) → As(CH₃)₂* + CH₃*", "note": "Its own record lists a doubt.", "r²SCAN+rVV10": 2.54, "HSE06-D3(BJ)": 2.68, "rev-vdW-DF2": 2.32, "RPBE": 2.33}, {"member": "AsH₂C(CH₃)₃(g) → AsHC(CH₃)₃* + H*", "r²SCAN+rVV10": 1.08, "HSE06-D3(BJ)": 1.17, "rev-vdW-DF2": 1.02, "RPBE": 1.0}, {"member": "AsH₂C(CH₃)₃(g) → AsH₂* + C(CH₃)₃*", "note": "No path was found."}, {"member": "AsH₃(g) → AsH₂* + H*", "r²SCAN+rVV10": 1.08, "HSE06-D3(BJ)": 1.15, "rev-vdW-DF2": 1.04, "RPBE": 1.05}, {"member": "Bi(CH₃)₃(g) → Bi(CH₃)₂* + CH₃*", "r²SCAN+rVV10": 1.11, "HSE06-D3(BJ)": 1.19, "rev-vdW-DF2": 1.07, "RPBE": 1.1}, {"member": "CBr₄(g) → CBr₃* + Br*", "note": "Its value was withheld."}, {"member": "Ga(CH₃)₃(g) → Ga(CH₃)₂* + CH₃*", "note": "A path with no barrier was found. The rise from the adsorbed complex is unknown."}, {"member": "Ga(C₂H₅)₃(g) → Ga(C₂H₅)₂* + C₂H₅*", "note": "A path with no barrier was found. The rise from the adsorbed complex is unknown."}, {"member": "GaCl₃(g) → GaCl₂* + Cl*", "r²SCAN+rVV10": 0.83, "HSE06-D3(BJ)": 0.78, "rev-vdW-DF2": 0.75, "RPBE": 0.69}, {"member": "GeH₄(g) → GeH₃* + H*", "note": "Its reaction energy is for the product in which GeH₃ goes to the P atom and H to the Ga atom, and its other values are for a path on which GeH₃ goes to the Ga atom and H to the P atom.", "r²SCAN+rVV10": 1.21, "HSE06-D3(BJ)": 1.25, "rev-vdW-DF2": 1.17, "RPBE": 1.34}, {"member": "H₂O(g) → OH* + H*", "r²SCAN+rVV10": 1.52, "HSE06-D3(BJ)": 1.6, "rev-vdW-DF2": 1.46, "RPBE": 1.47}, {"member": "H₂S(g) → SH* + H*", "r²SCAN+rVV10": 0.87, "HSE06-D3(BJ)": 0.94, "rev-vdW-DF2": 0.85, "RPBE": 0.81}, {"member": "H₂Se(g) → SeH* + H*", "r²SCAN+rVV10": 0.69, "HSE06-D3(BJ)": 0.74, "rev-vdW-DF2": 0.66, "RPBE": 0.61}, {"member": "In(CH₃)₃(g) → In(CH₃)₂* + CH₃*", "note": "No saddle was found. Its own record lists a doubt.", "r²SCAN+rVV10": 0.0}, {"member": "NH₂N(CH₃)₂(g) → NH₂* + N(CH₃)₂*", "note": "Its value was withheld."}, {"member": "NH₃(g) → NH₂* + H*", "r²SCAN+rVV10": 1.98, "HSE06-D3(BJ)": 2.05, "rev-vdW-DF2": 1.89, "RPBE": 1.91}, {"member": "PH₂C(CH₃)₃(g) → PHC(CH₃)₃* + H*", "note": "Its reaction energy is for the product in which PHC(CH₃)₃ goes to the P atom and H to the Ga atom, and its other values are for a path on which PHC(CH₃)₃ goes to the Ga atom and H to the P atom.", "r²SCAN+rVV10": 1.33, "HSE06-D3(BJ)": 1.4, "rev-vdW-DF2": 1.25, "RPBE": 1.22}, {"member": "PH₃(g) → PH₂* + H*", "r²SCAN+rVV10": 1.26, "HSE06-D3(BJ)": 1.31, "rev-vdW-DF2": 1.21, "RPBE": 1.21}, {"member": "Sb(CH₃)₃(g) → Sb(CH₃)₂* + CH₃*", "note": "Its own record lists a doubt. In its lowest product a fragment is also bonded to a further atom of the surface, and other members may have missed such a form.", "r²SCAN+rVV10": 1.78, "HSE06-D3(BJ)": 1.87, "rev-vdW-DF2": 1.64, "RPBE": 1.68}, {"member": "SbH₃(g) → SbH₂* + H*", "r²SCAN+rVV10": 1.03, "HSE06-D3(BJ)": 1.08, "rev-vdW-DF2": 0.98, "RPBE": 0.98}, {"member": "SiH₄(g) → SiH₃* + H*", "r²SCAN+rVV10": 1.08, "HSE06-D3(BJ)": 1.07, "rev-vdW-DF2": 1.13, "RPBE": 1.38}, {"member": "Si₂H₆(g) → SiH₃* + SiH₃*", "note": "No path was found."}, {"member": "Te(C₂H₅)₂(g) → TeC₂H₅* + C₂H₅*", "r²SCAN+rVV10": 1.9, "HSE06-D3(BJ)": 2.03, "rev-vdW-DF2": 1.74, "RPBE": 1.74}, {"member": "Zn(CH₃)₂(g) → ZnCH₃* + CH₃*", "note": "No saddle was found, and the barrier is unknown."}, {"member": "Zn(C₂H₅)₂(g) → ZnC₂H₅* + C₂H₅*", "note": "A path with no barrier was found. The rise from the adsorbed complex is unknown."}], "agreement": {"margin": 0.03, "all methods but RPBE": {"on_each_member's_sign": {"agree": 17, "disagree": 0}, "on_each_pair's_order": {"agree": 128, "disagree": 3, "too_close_to_tell": 5}}, "all methods": {"on_each_member's_sign": {"agree": 16, "disagree": 0, "too_close_to_tell": 1}, "on_each_pair's_order": {"agree": 121, "disagree": 8, "too_close_to_tell": 7}}, "HSE06-D3(BJ) against r²SCAN+rVV10": {"on_each_member's_sign": {"agree": 17, "disagree": 0}, "on_each_pair's_order": {"agree": 128, "disagree": 0, "too_close_to_tell": 8}, "mean_difference": 0.0588, "mean_absolute_difference_as_percent_of_the_mean_size": 5.4, "mean_absolute_difference_in_changes_between_members_as_percent_of_their_mean_size": 8.6}, "rev-vdW-DF2 against r²SCAN+rVV10": {"on_each_member's_sign": {"agree": 17, "disagree": 0}, "on_each_pair's_order": {"agree": 130, "disagree": 0, "too_close_to_tell": 6}, "mean_difference": -0.0653, "mean_absolute_difference_as_percent_of_the_mean_size": 5.7, "mean_absolute_difference_in_changes_between_members_as_percent_of_their_mean_size": 10.8}, "RPBE against r²SCAN+rVV10": {"on_each_member's_sign": {"agree": 16, "disagree": 0, "too_close_to_tell": 1}, "on_each_pair's_order": {"agree": 123, "disagree": 5, "too_close_to_tell": 8}, "mean_difference": -0.05, "mean_absolute_difference_as_percent_of_the_mean_size": 8.0, "mean_absolute_difference_in_changes_between_members_as_percent_of_their_mean_size": 17.9}}}, {"quantity": "the saddle's energy from the gas, in eV", "methods_and_checks": ["Plane-wave PAW DFT on slabs in VASP 6.6.1, with no zero-point terms. A learned potential proposed the structures, r²SCAN+rVV10 converged them, and any other method is a single point on those. This sort of step missed our check against measurements. Against 3 measured activation energies of hydrides' and HCl's sticking on Si(001) and Ge(001), with zero-point terms added and the lowest of our mechanisms for each, r²SCAN+rVV10 was off by 0.33 eV on average (98% of their mean size), and too low in each. On the same structures the error was 0.26 eV (77%) in HSE06-D3(BJ), 0.21 eV (62%) in rev-vdW-DF2, 0.19 eV (57%) in RPBE. An apparent activation energy of sticking is only a rough measure of the saddle's energy from the gas. These checks, and any counts of repeated searches, are from calculations in our DFT code, another code. On our DFT code's structures for 81 cases, VASP's barriers and energies differed from that code's by a mean 0.016 eV in r²SCAN+rVV10 (1.4% of their mean size), by 0.009 eV or less in HSE06-D3(BJ) and RPBE (under 1%), and by 0.031 eV in rev-vdW-DF2 (3%). In the 38 quickest of 64 cases that were repeated whole, r²SCAN+rVV10's values differed by a median 0.013 eV (1%). But three of those searches ended with another path or site, and had values up to fourfold, or 1.5 eV, apart. RPBE has no dispersion term, so can put a state that dispersion binds, as it does a large adsorbed molecule, far too high. The methods' agreement is therefore also counted without it."], "members": [{"member": "Al(CH₃)₃(g) → Al(CH₃)₂* + CH₃*", "note": "In its lowest product a fragment is also bonded to a further atom of the surface, and other members may have missed such a form.", "r²SCAN+rVV10": -1.25, "HSE06-D3(BJ)": -1.42, "rev-vdW-DF2": -1.07, "RPBE": -0.17}, {"member": "As(CH₃)₃(g) → As(CH₃)₂* + CH₃*", "note": "Its own record lists a doubt.", "r²SCAN+rVV10": 1.26, "HSE06-D3(BJ)": 1.19, "rev-vdW-DF2": 1.23, "RPBE": 2.07}, {"member": "AsH₂C(CH₃)₃(g) → AsHC(CH₃)₃* + H*", "r²SCAN+rVV10": -0.01, "HSE06-D3(BJ)": -0.14, "rev-vdW-DF2": 0.1, "RPBE": 0.88}, {"member": "AsH₂C(CH₃)₃(g) → AsH₂* + C(CH₃)₃*", "note": "No path was found."}, {"member": "AsH₃(g) → AsH₂* + H*", "r²SCAN+rVV10": 0.36, "HSE06-D3(BJ)": 0.26, "rev-vdW-DF2": 0.44, "RPBE": 0.96}, {"member": "Bi(CH₃)₃(g) → Bi(CH₃)₂* + CH₃*", "r²SCAN+rVV10": 0.14, "HSE06-D3(BJ)": -0.04, "rev-vdW-DF2": 0.23, "RPBE": 1.09}, {"member": "CBr₄(g) → CBr₃* + Br*", "note": "Its value was withheld."}, {"member": "Ga(CH₃)₃(g) → Ga(CH₃)₂* + CH₃*", "note": "A path with no barrier was found."}, {"member": "Ga(C₂H₅)₃(g) → Ga(C₂H₅)₂* + C₂H₅*", "note": "A path with no barrier was found."}, {"member": "GaCl₃(g) → GaCl₂* + Cl*", "r²SCAN+rVV10": -1.67, "HSE06-D3(BJ)": -1.89, "rev-vdW-DF2": -1.51, "RPBE": -0.51}, {"member": "GeH₄(g) → GeH₃* + H*", "note": "Its reaction energy is for the product in which GeH₃ goes to the P atom and H to the Ga atom, and its other values are for a path on which GeH₃ goes to the Ga atom and H to the P atom.", "r²SCAN+rVV10": 0.81, "HSE06-D3(BJ)": 0.75, "rev-vdW-DF2": 0.82, "RPBE": 1.34}, {"member": "H₂O(g) → OH* + H*", "r²SCAN+rVV10": 0.42, "HSE06-D3(BJ)": 0.56, "rev-vdW-DF2": 0.51, "RPBE": 0.94}, {"member": "H₂S(g) → SH* + H*", "r²SCAN+rVV10": -0.09, "HSE06-D3(BJ)": -0.11, "rev-vdW-DF2": -0.03, "RPBE": 0.49}, {"member": "H₂Se(g) → SeH* + H*", "r²SCAN+rVV10": -0.3, "HSE06-D3(BJ)": -0.37, "rev-vdW-DF2": -0.26, "RPBE": 0.28}, {"member": "In(CH₃)₃(g) → In(CH₃)₂* + CH₃*", "note": "A path with no barrier was found."}, {"member": "NH₂N(CH₃)₂(g) → NH₂* + N(CH₃)₂*", "note": "Its value was withheld."}, {"member": "NH₃(g) → NH₂* + H*", "r²SCAN+rVV10": 0.52, "HSE06-D3(BJ)": 0.59, "rev-vdW-DF2": 0.59, "RPBE": 1.08}, {"member": "PH₂C(CH₃)₃(g) → PHC(CH₃)₃* + H*", "note": "Its reaction energy is for the product in which PHC(CH₃)₃ goes to the P atom and H to the Ga atom, and its other values are for a path on which PHC(CH₃)₃ goes to the Ga atom and H to the P atom.", "r²SCAN+rVV10": 0.03, "HSE06-D3(BJ)": -0.08, "rev-vdW-DF2": 0.11, "RPBE": 0.92}, {"member": "PH₃(g) → PH₂* + H*", "r²SCAN+rVV10": 0.38, "HSE06-D3(BJ)": 0.31, "rev-vdW-DF2": 0.44, "RPBE": 0.97}, {"member": "Sb(CH₃)₃(g) → Sb(CH₃)₂* + CH₃*", "note": "Its own record lists a doubt. In its lowest product a fragment is also bonded to a further atom of the surface, and other members may have missed such a form.", "r²SCAN+rVV10": 0.56, "HSE06-D3(BJ)": 0.39, "rev-vdW-DF2": 0.56, "RPBE": 1.46}, {"member": "SbH₃(g) → SbH₂* + H*", "r²SCAN+rVV10": 0.3, "HSE06-D3(BJ)": 0.13, "rev-vdW-DF2": 0.33, "RPBE": 0.89}, {"member": "SiH₄(g) → SiH₃* + H*", "r²SCAN+rVV10": 0.69, "HSE06-D3(BJ)": 0.58, "rev-vdW-DF2": 0.78, "RPBE": 1.38}, {"member": "Si₂H₆(g) → SiH₃* + SiH₃*", "note": "No path was found."}, {"member": "Te(C₂H₅)₂(g) → TeC₂H₅* + C₂H₅*", "r²SCAN+rVV10": 0.4, "HSE06-D3(BJ)": 0.31, "rev-vdW-DF2": 0.34, "RPBE": 1.37}, {"member": "Zn(CH₃)₂(g) → ZnCH₃* + CH₃*", "note": "No saddle was found, and the barrier is unknown."}, {"member": "Zn(C₂H₅)₂(g) → ZnC₂H₅* + C₂H₅*", "note": "A path with no barrier was found."}], "agreement": {"margin": 0.03, "all methods but RPBE": {"on_each_member's_sign": {"agree": 13, "disagree": 3, "too_close_to_tell": 1}, "on_each_pair's_order": {"agree": 123, "disagree": 3, "too_close_to_tell": 10}}, "all methods": {"on_each_member's_sign": {"agree": 12, "disagree": 5}, "on_each_pair's_order": {"agree": 107, "disagree": 13, "too_close_to_tell": 16}}, "HSE06-D3(BJ) against r²SCAN+rVV10": {"on_each_member's_sign": {"agree": 14, "disagree": 1, "too_close_to_tell": 2}, "on_each_pair's_order": {"agree": 126, "disagree": 2, "too_close_to_tell": 8}, "mean_difference": -0.09, "mean_absolute_difference_as_percent_of_the_mean_size": 21.2, "mean_absolute_difference_in_changes_between_members_as_percent_of_their_mean_size": 13.3}, "rev-vdW-DF2 against r²SCAN+rVV10": {"on_each_member's_sign": {"agree": 14, "disagree": 0, "too_close_to_tell": 3}, "on_each_pair's_order": {"agree": 129, "disagree": 1, "too_close_to_tell": 6}, "mean_difference": 0.0624, "mean_absolute_difference_as_percent_of_the_mean_size": 13.5, "mean_absolute_difference_in_changes_between_members_as_percent_of_their_mean_size": 9.3}, "RPBE against r²SCAN+rVV10": {"on_each_member's_sign": {"agree": 13, "disagree": 2, "too_close_to_tell": 2}, "on_each_pair's_order": {"agree": 117, "disagree": 8, "too_close_to_tell": 11}, "mean_difference": 0.758, "mean_absolute_difference_as_percent_of_the_mean_size": 140.3, "mean_absolute_difference_in_changes_between_members_as_percent_of_their_mean_size": 31.9}}}, {"quantity": "the adsorption energy, in eV", "methods_and_checks": ["Plane-wave PAW DFT on slabs in VASP 6.6.1, with no zero-point terms. A learned potential proposed the structures, r²SCAN+rVV10 converged them, and any other method is a single point on those. This sort of step missed our check against measurements. Against 3 measured activation energies of hydrides' and HCl's sticking on Si(001) and Ge(001), with zero-point terms added and the lowest of our mechanisms for each, r²SCAN+rVV10 was off by 0.33 eV on average (98% of their mean size), and too low in each. On the same structures the error was 0.26 eV (77%) in HSE06-D3(BJ), 0.21 eV (62%) in rev-vdW-DF2, 0.19 eV (57%) in RPBE. An apparent activation energy of sticking is only a rough measure of the saddle's energy from the gas. These checks, and any counts of repeated searches, are from calculations in our DFT code, another code. On our DFT code's structures for 81 cases, VASP's barriers and energies differed from that code's by a mean 0.016 eV in r²SCAN+rVV10 (1.4% of their mean size), by 0.009 eV or less in HSE06-D3(BJ) and RPBE (under 1%), and by 0.031 eV in rev-vdW-DF2 (3%). In the 38 quickest of 64 cases that were repeated whole, r²SCAN+rVV10's values differed by a median 0.013 eV (1%). But three of those searches ended with another path or site, and had values up to fourfold, or 1.5 eV, apart. RPBE has no dispersion term, so can put a state that dispersion binds, as it does a large adsorbed molecule, far too high. The methods' agreement is therefore also counted without it."], "members": [{"member": "Al(CH₃)₃(g) → Al(CH₃)₂* + CH₃*", "note": "In its lowest product a fragment is also bonded to a further atom of the surface, and other members may have missed such a form.", "r²SCAN+rVV10": -1.33, "HSE06-D3(BJ)": -1.47, "rev-vdW-DF2": -1.14, "RPBE": -0.07}, {"member": "As(CH₃)₃(g) → As(CH₃)₂* + CH₃*", "note": "Its own record lists a doubt.", "r²SCAN+rVV10": -1.28, "HSE06-D3(BJ)": -1.49, "rev-vdW-DF2": -1.09, "RPBE": -0.26}, {"member": "AsH₂C(CH₃)₃(g) → AsHC(CH₃)₃* + H*", "r²SCAN+rVV10": -1.08, "HSE06-D3(BJ)": -1.31, "rev-vdW-DF2": -0.92, "RPBE": -0.12}, {"member": "AsH₂C(CH₃)₃(g) → AsH₂* + C(CH₃)₃*", "r²SCAN+rVV10": -1.09, "HSE06-D3(BJ)": -1.31, "rev-vdW-DF2": -0.93, "RPBE": -0.15}, {"member": "AsH₃(g) → AsH₂* + H*", "r²SCAN+rVV10": -0.72, "HSE06-D3(BJ)": -0.89, "rev-vdW-DF2": -0.59, "RPBE": -0.1}, {"member": "Bi(CH₃)₃(g) → Bi(CH₃)₂* + CH₃*", "r²SCAN+rVV10": -0.97, "HSE06-D3(BJ)": -1.23, "rev-vdW-DF2": -0.84, "RPBE": -0.01}, {"member": "CBr₄(g) → CBr₃* + Br*", "note": "Its own record lists a doubt.", "r²SCAN+rVV10": -0.7, "HSE06-D3(BJ)": -0.89, "rev-vdW-DF2": -0.68, "RPBE": 0.4}, {"member": "Ga(CH₃)₃(g) → Ga(CH₃)₂* + CH₃*", "r²SCAN+rVV10": -1.14, "HSE06-D3(BJ)": -1.26, "rev-vdW-DF2": -0.94, "RPBE": 0.15}, {"member": "Ga(C₂H₅)₃(g) → Ga(C₂H₅)₂* + C₂H₅*", "note": "In its lowest product a fragment is also bonded to a further atom of the surface, and other members may have missed such a form.", "r²SCAN+rVV10": -1.51, "HSE06-D3(BJ)": -1.68, "rev-vdW-DF2": -1.31, "RPBE": 0.15}, {"member": "GaCl₃(g) → GaCl₂* + Cl*", "r²SCAN+rVV10": -2.49, "HSE06-D3(BJ)": -2.67, "rev-vdW-DF2": -2.26, "RPBE": -1.13}, {"member": "GeH₄(g) → GeH₃* + H*", "note": "Its reaction energy is for the product in which GeH₃ goes to the P atom and H to the Ga atom, and its other values are for a path on which GeH₃ goes to the Ga atom and H to the P atom.", "r²SCAN+rVV10": -0.41, "HSE06-D3(BJ)": -0.5, "rev-vdW-DF2": -0.35, "RPBE": 0.1}, {"member": "H₂O(g) → OH* + H*", "r²SCAN+rVV10": -1.1, "HSE06-D3(BJ)": -1.04, "rev-vdW-DF2": -0.95, "RPBE": -0.52}, {"member": "H₂S(g) → SH* + H*", "r²SCAN+rVV10": -0.96, "HSE06-D3(BJ)": -1.05, "rev-vdW-DF2": -0.88, "RPBE": -0.33}, {"member": "H₂Se(g) → SeH* + H*", "r²SCAN+rVV10": -0.99, "HSE06-D3(BJ)": -1.11, "rev-vdW-DF2": -0.93, "RPBE": -0.33}, {"member": "NH₂N(CH₃)₂(g) → NH₂* + N(CH₃)₂*", "note": "Its own record lists a doubt.", "r²SCAN+rVV10": -1.59, "HSE06-D3(BJ)": -1.61, "rev-vdW-DF2": -1.42, "RPBE": -0.64}, {"member": "NH₃(g) → NH₂* + H*", "r²SCAN+rVV10": -1.46, "HSE06-D3(BJ)": -1.47, "rev-vdW-DF2": -1.31, "RPBE": -0.83}, {"member": "PH₂C(CH₃)₃(g) → PHC(CH₃)₃* + H*", "note": "Its reaction energy is for the product in which PHC(CH₃)₃ goes to the P atom and H to the Ga atom, and its other values are for a path on which PHC(CH₃)₃ goes to the Ga atom and H to the P atom.", "r²SCAN+rVV10": -1.3, "HSE06-D3(BJ)": -1.48, "rev-vdW-DF2": -1.14, "RPBE": -0.3}, {"member": "PH₃(g) → PH₂* + H*", "r²SCAN+rVV10": -0.88, "HSE06-D3(BJ)": -1.01, "rev-vdW-DF2": -0.77, "RPBE": -0.25}, {"member": "Sb(CH₃)₃(g) → Sb(CH₃)₂* + CH₃*", "note": "Its own record lists a doubt. In its lowest product a fragment is also bonded to a further atom of the surface, and other members may have missed such a form.", "r²SCAN+rVV10": -1.22, "HSE06-D3(BJ)": -1.48, "rev-vdW-DF2": -1.08, "RPBE": -0.22}, {"member": "SbH₃(g) → SbH₂* + H*", "r²SCAN+rVV10": -0.73, "HSE06-D3(BJ)": -0.95, "rev-vdW-DF2": -0.65, "RPBE": -0.09}, {"member": "SiH₄(g) → SiH₃* + H*", "r²SCAN+rVV10": -0.39, "HSE06-D3(BJ)": -0.49, "rev-vdW-DF2": -0.35, "RPBE": 0.12}, {"member": "Si₂H₆(g) → SiH₃* + SiH₃*", "r²SCAN+rVV10": -0.69, "HSE06-D3(BJ)": -0.88, "rev-vdW-DF2": -0.63, "RPBE": 0.24}, {"member": "Te(C₂H₅)₂(g) → TeC₂H₅* + C₂H₅*", "r²SCAN+rVV10": -1.5, "HSE06-D3(BJ)": -1.72, "rev-vdW-DF2": -1.4, "RPBE": -0.36}, {"member": "Zn(C₂H₅)₂(g) → ZnC₂H₅* + C₂H₅*", "r²SCAN+rVV10": -1.13, "HSE06-D3(BJ)": -1.24, "rev-vdW-DF2": -0.87, "RPBE": 0.3}], "agreement": {"margin": 0.03, "all methods but RPBE": {"on_each_member's_sign": {"agree": 24, "disagree": 0}, "on_each_pair's_order": {"agree": 231, "disagree": 12, "too_close_to_tell": 33}}, "all methods": {"on_each_member's_sign": {"agree": 16, "disagree": 7, "too_close_to_tell": 1}, "on_each_pair's_order": {"agree": 166, "disagree": 79, "too_close_to_tell": 31}}, "HSE06-D3(BJ) against r²SCAN+rVV10": {"on_each_member's_sign": {"agree": 24, "disagree": 0}, "on_each_pair's_order": {"agree": 239, "disagree": 8, "too_close_to_tell": 29}, "mean_difference": -0.149, "mean_absolute_difference_as_percent_of_the_mean_size": 13.8, "mean_absolute_difference_in_changes_between_members_as_percent_of_their_mean_size": 19.0}, "rev-vdW-DF2 against r²SCAN+rVV10": {"on_each_member's_sign": {"agree": 24, "disagree": 0}, "on_each_pair's_order": {"agree": 243, "disagree": 3, "too_close_to_tell": 30}, "mean_difference": 0.135, "mean_absolute_difference_as_percent_of_the_mean_size": 12.1, "mean_absolute_difference_in_changes_between_members_as_percent_of_their_mean_size": 15.3}, "RPBE against r²SCAN+rVV10": {"on_each_member's_sign": {"agree": 16, "disagree": 7, "too_close_to_tell": 1}, "on_each_pair's_order": {"agree": 179, "disagree": 67, "too_close_to_tell": 30}, "mean_difference": 0.934, "mean_absolute_difference_as_percent_of_the_mean_size": 84.1, "mean_absolute_difference_in_changes_between_members_as_percent_of_their_mean_size": 75.7}}}, {"quantity": "the reaction energy, in eV", "methods_and_checks": ["Plane-wave PAW DFT on slabs in VASP 6.6.1, with no zero-point terms. A learned potential proposed the structures, r²SCAN+rVV10 converged them, and any other method is a single point on those. This sort of step missed our check against measurements. Against 3 measured activation energies of hydrides' and HCl's sticking on Si(001) and Ge(001), with zero-point terms added and the lowest of our mechanisms for each, r²SCAN+rVV10 was off by 0.33 eV on average (98% of their mean size), and too low in each. On the same structures the error was 0.26 eV (77%) in HSE06-D3(BJ), 0.21 eV (62%) in rev-vdW-DF2, 0.19 eV (57%) in RPBE. An apparent activation energy of sticking is only a rough measure of the saddle's energy from the gas. These checks, and any counts of repeated searches, are from calculations in our DFT code, another code. On our DFT code's structures for 81 cases, VASP's barriers and energies differed from that code's by a mean 0.016 eV in r²SCAN+rVV10 (1.4% of their mean size), by 0.009 eV or less in HSE06-D3(BJ) and RPBE (under 1%), and by 0.031 eV in rev-vdW-DF2 (3%). In the 38 quickest of 64 cases that were repeated whole, r²SCAN+rVV10's values differed by a median 0.013 eV (1%). But three of those searches ended with another path or site, and had values up to fourfold, or 1.5 eV, apart. RPBE has no dispersion term, so can put a state that dispersion binds, as it does a large adsorbed molecule, far too high. The methods' agreement is therefore also counted without it."], "members": [{"member": "Al(CH₃)₃(g) → Al(CH₃)₂* + CH₃*", "note": "In its lowest product a fragment is also bonded to a further atom of the surface, and other members may have missed such a form.", "r²SCAN+rVV10": -1.68, "HSE06-D3(BJ)": -1.89, "rev-vdW-DF2": -1.5, "RPBE": -0.53}, {"member": "As(CH₃)₃(g) → As(CH₃)₂* + CH₃*", "note": "Its own record lists a doubt.", "r²SCAN+rVV10": -1.26, "HSE06-D3(BJ)": -1.51, "rev-vdW-DF2": -1.12, "RPBE": -0.03}, {"member": "AsH₂C(CH₃)₃(g) → AsHC(CH₃)₃* + H*", "r²SCAN+rVV10": -1.13, "HSE06-D3(BJ)": -1.33, "rev-vdW-DF2": -1.01, "RPBE": -0.18}, {"member": "AsH₂C(CH₃)₃(g) → AsH₂* + C(CH₃)₃*", "r²SCAN+rVV10": -1.32, "HSE06-D3(BJ)": -1.59, "rev-vdW-DF2": -1.18, "RPBE": 0.12}, {"member": "AsH₃(g) → AsH₂* + H*", "r²SCAN+rVV10": -1.03, "HSE06-D3(BJ)": -1.18, "rev-vdW-DF2": -0.9, "RPBE": -0.39}, {"member": "Bi(CH₃)₃(g) → Bi(CH₃)₂* + CH₃*", "r²SCAN+rVV10": -1.75, "HSE06-D3(BJ)": -2.09, "rev-vdW-DF2": -1.59, "RPBE": -0.49}, {"member": "CBr₄(g) → CBr₃* + Br*", "note": "Its own record lists a doubt.", "r²SCAN+rVV10": -2.6, "HSE06-D3(BJ)": -2.89, "rev-vdW-DF2": -2.44, "RPBE": -0.95}, {"member": "Ga(CH₃)₃(g) → Ga(CH₃)₂* + CH₃*", "note": "In RPBE another of its products lies lower.", "r²SCAN+rVV10": -1.6, "HSE06-D3(BJ)": -1.79, "rev-vdW-DF2": -1.4, "RPBE": -0.25}, {"member": "Ga(C₂H₅)₃(g) → Ga(C₂H₅)₂* + C₂H₅*", "note": "In its lowest product a fragment is also bonded to a further atom of the surface, and other members may have missed such a form.", "r²SCAN+rVV10": -1.99, "HSE06-D3(BJ)": -2.2, "rev-vdW-DF2": -1.77, "RPBE": -0.35}, {"member": "GaCl₃(g) → GaCl₂* + Cl*", "r²SCAN+rVV10": -1.86, "HSE06-D3(BJ)": -2.1, "rev-vdW-DF2": -1.7, "RPBE": -0.44}, {"member": "GeH₄(g) → GeH₃* + H*", "note": "Its reaction energy is for the product in which GeH₃ goes to the P atom and H to the Ga atom, and its other values are for a path on which GeH₃ goes to the Ga atom and H to the P atom.", "r²SCAN+rVV10": -0.95, "HSE06-D3(BJ)": -1.09, "rev-vdW-DF2": -0.83, "RPBE": -0.19}, {"member": "H₂O(g) → OH* + H*", "r²SCAN+rVV10": -0.8, "HSE06-D3(BJ)": -0.73, "rev-vdW-DF2": -0.68, "RPBE": -0.29}, {"member": "H₂S(g) → SH* + H*", "r²SCAN+rVV10": -1.25, "HSE06-D3(BJ)": -1.34, "rev-vdW-DF2": -1.13, "RPBE": -0.61}, {"member": "H₂Se(g) → SeH* + H*", "r²SCAN+rVV10": -1.41, "HSE06-D3(BJ)": -1.57, "rev-vdW-DF2": -1.31, "RPBE": -0.77}, {"member": "In(CH₃)₃(g) → In(CH₃)₂* + CH₃*", "note": "Its own record lists a doubt. In RPBE another of its products lies lower.", "r²SCAN+rVV10": -1.95, "HSE06-D3(BJ)": -2.15, "rev-vdW-DF2": -1.72, "RPBE": -0.49}, {"member": "NH₂N(CH₃)₂(g) → NH₂* + N(CH₃)₂*", "note": "Its own record lists a doubt.", "r²SCAN+rVV10": -2.0, "HSE06-D3(BJ)": -2.02, "rev-vdW-DF2": -1.81, "RPBE": -0.88}, {"member": "NH₃(g) → NH₂* + H*", "r²SCAN+rVV10": -0.51, "HSE06-D3(BJ)": -0.51, "rev-vdW-DF2": -0.41, "RPBE": 0.03}, {"member": "PH₂C(CH₃)₃(g) → PHC(CH₃)₃* + H*", "note": "Its reaction energy is for the product in which PHC(CH₃)₃ goes to the P atom and H to the Ga atom, and its other values are for a path on which PHC(CH₃)₃ goes to the Ga atom and H to the P atom.", "r²SCAN+rVV10": -1.07, "HSE06-D3(BJ)": -1.25, "rev-vdW-DF2": -0.99, "RPBE": -0.01}, {"member": "PH₃(g) → PH₂* + H*", "r²SCAN+rVV10": -0.86, "HSE06-D3(BJ)": -1.0, "rev-vdW-DF2": -0.76, "RPBE": -0.26}, {"member": "Sb(CH₃)₃(g) → Sb(CH₃)₂* + CH₃*", "note": "Its own record lists a doubt. In its lowest product a fragment is also bonded to a further atom of the surface, and other members may have missed such a form.", "r²SCAN+rVV10": -1.64, "HSE06-D3(BJ)": -1.98, "rev-vdW-DF2": -1.52, "RPBE": -0.41}, {"member": "SbH₃(g) → SbH₂* + H*", "r²SCAN+rVV10": -1.27, "HSE06-D3(BJ)": -1.51, "rev-vdW-DF2": -1.18, "RPBE": -0.6}, {"member": "SiH₄(g) → SiH₃* + H*", "r²SCAN+rVV10": -0.92, "HSE06-D3(BJ)": -1.08, "rev-vdW-DF2": -0.82, "RPBE": -0.2}, {"member": "Si₂H₆(g) → SiH₃* + SiH₃*", "r²SCAN+rVV10": -1.28, "HSE06-D3(BJ)": -1.53, "rev-vdW-DF2": -1.19, "RPBE": -0.27}, {"member": "Te(C₂H₅)₂(g) → TeC₂H₅* + C₂H₅*", "r²SCAN+rVV10": -2.02, "HSE06-D3(BJ)": -2.31, "rev-vdW-DF2": -1.87, "RPBE": -0.57}, {"member": "Zn(CH₃)₂(g) → ZnCH₃* + CH₃*", "note": "Its own record lists a doubt.", "r²SCAN+rVV10": -1.57, "HSE06-D3(BJ)": -1.73, "rev-vdW-DF2": -1.33, "RPBE": -0.51}, {"member": "Zn(C₂H₅)₂(g) → ZnC₂H₅* + C₂H₅*", "r²SCAN+rVV10": -1.79, "HSE06-D3(BJ)": -1.97, "rev-vdW-DF2": -1.55, "RPBE": -0.52}], "agreement": {"margin": 0.03, "all methods but RPBE": {"on_each_member's_sign": {"agree": 26, "disagree": 0}, "on_each_pair's_order": {"agree": 300, "disagree": 6, "too_close_to_tell": 19}}, "all methods": {"on_each_member's_sign": {"agree": 22, "disagree": 1, "too_close_to_tell": 3}, "on_each_pair's_order": {"agree": 209, "disagree": 87, "too_close_to_tell": 29}}, "HSE06-D3(BJ) against r²SCAN+rVV10": {"on_each_member's_sign": {"agree": 26, "disagree": 0}, "on_each_pair's_order": {"agree": 305, "disagree": 5, "too_close_to_tell": 15}, "mean_difference": -0.186, "mean_absolute_difference_as_percent_of_the_mean_size": 13.2, "mean_absolute_difference_in_changes_between_members_as_percent_of_their_mean_size": 19.4}, "rev-vdW-DF2 against r²SCAN+rVV10": {"on_each_member's_sign": {"agree": 26, "disagree": 0}, "on_each_pair's_order": {"agree": 306, "disagree": 1, "too_close_to_tell": 18}, "mean_difference": 0.146, "mean_absolute_difference_as_percent_of_the_mean_size": 10.1, "mean_absolute_difference_in_changes_between_members_as_percent_of_their_mean_size": 10.1}, "RPBE against r²SCAN+rVV10": {"on_each_member's_sign": {"agree": 22, "disagree": 1, "too_close_to_tell": 3}, "on_each_pair's_order": {"agree": 218, "disagree": 77, "too_close_to_tell": 30}, "mean_difference": 1.06, "mean_absolute_difference_as_percent_of_the_mean_size": 73.2, "mean_absolute_difference_in_changes_between_members_as_percent_of_their_mean_size": 75.5}}}]}